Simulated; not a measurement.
{"material": "amorphous SiO₂/largely crystalline HfO₂ with an oxide layer of 75% Zr and 25% Nd", "family": "dipole layers between amorphous silica and largely crystalline hafnia", "design": {"dopant": "Zr", "codopant": "Nd", "share": 25}, "added_cations_1e14_per_cm2": {"Nd": 1.81, "Zr": 5.44}, "method": "Learned potentials made this structure. NEP89 quenched the two films, and PET-MAD relaxed them, and then, with every mass set to 25 u, melted the middle of the stack at 5000 K, held it at 3200 K for 4.5 ps, cooled it to 1400 K in 9 ps and then to 100 K, and relaxed it. r²SCAN in our DFT code at 500 eV (PAW, Γ point, dipole correction) then relaxed it for up to 12 steps, towards 0.12 eV/Å. Atoms tagged 0 stayed where the potentials put them, and those tagged 2 moved as one body. The undoped stacks' and crystalline oxides' values were calculated beforehand in our DFT code, with the same PAW files. A threshold shift is the vacuum step of a blank, which is the same stack with a layer of HfO₂, less this stack's. The learned potential is poor for open 4f shells, so it melted La in place of Nd, and only the DFT relaxation tells the two apart. There Nd is trivalent, with its 4f electrons held in the core, so their levels are left out of the gap.", "check_against_measurements": "This method missed its check: for six elements, differences between mean shifts were 0.32 V off, where 0.25 was allowed and predicting no change gives 0.44. That supports a large change's direction, and not its size. The other quantities are unchecked. No measured shift was compared for Nd. No measured shift was compared for Zr.", "limits": "There is no silicon channel, gate metal or fixed charge, and the layer was put at the interface by hand. The potentials have no explicit long-range electrostatics. PET-MAD's energies favour large dipoles more than r²SCAN's do, so it probably exaggerates differences between layers. The slab's free faces can set its gap. The melt's height is fixed by an assumed volume for each oxide, which the added thickness mostly repeats.", "note": "This is one small glass. Its step scatters from glass to glass by 0.6 to 1.2 V, depending on the layer, so only the mean of many is a prediction. A state's shares are as our DFT code divides it among the atoms, and another division would give other shares.", "caution": "Some of these results are doubtful; see the notes after them.", "zero_of_the_shifts": "The blank only adds HfO₂ to HfO₂, which should shift nothing, yet its vacuum step lies 0.26 ± 0.05 V from that of the stack with no layer, for an unknown cause. So the zero of these shifts is unsure by about that much, and those from the blank were mostly more negative than the measured ones. This layer's mean shift is negative from the blank and positive from the stack with no layer, so the calculation doesn't show which way it moves a threshold.", "threshold_shift_of_all_cells_V": {"mean": -0.208, "standard_error": 0.073, "cells": 128, "mean_from_the_stack_with_no_layer": 0.056}, "r2SCAN": {"vacuum_step_hafnia_less_silica_eV": -1.829, "slab_gap_eV": 4.318, "highest_filled_state_shares": {"O": 0.94, "Si": 0.01, "Hf": 0.03, "Zr": 0.02, "Nd": 0.0}, "lowest_empty_state_shares": {"O": 0.4, "Si": 0.0, "Hf": 0.59, "Zr": 0.01, "Nd": 0.0}, "threshold_shift_V": -0.174, "largest_force_left_eV_per_angstrom": 0.095, "dopants": {"Nd": {"effective_coordination_number": 6.32, "oxygen_bond_angstrom": 2.44, "share_of_its_oxygens_on_Si": 0.08, "share_of_its_oxygens_on_Hf": 0.62}, "Zr": {"effective_coordination_number": 5.18, "oxygen_bond_angstrom": 2.07, "share_of_its_oxygens_on_Si": 0.43, "share_of_its_oxygens_on_Hf": 0.46}}, "Si_O_Si_bridges": 41, "oxygens_on_one_Si": 14, "O_O_bonds": 0}, "structure_from_the_learned_potentials": {"cell_angstrom": [10.5, 10.5, 30.0], "elements": "O O Si O Si Si Si O O O O Si O O O O O O O Si O Si O Si O Si Si O O Si O Si O O O O O Si O O Si O Si Si O O Si O O O O Si Si O O O Si O Si O O O O O O O O Si O Si Si O Hf O O Hf O Hf O O Hf O Hf O O O O O Hf Hf O O Hf O O O O Hf O O Hf O O O O O O O Hf Hf O O O O Hf O Hf O Hf Hf O O Hf Hf Hf O O Hf O O Hf O Hf O O O O Hf O Hf O O O O O Zr Zr O O O Nd O O O O O O O Zr Zr Nd O Zr O O O Zr", "tags": "01110001101101101001010101101101101111000100010111111011000110001001110122111111122221211221121121211211112212212122222112221121222221112211212111111111111111111111111", "positions_angstrom": [[1.367, 3.552, 9.256], [1.173, 5.502, 11.033], [6.972, 4.69, 9.805], [4.129, 4.472, 13.034], [2.68, 0.043, 7.461], [1.785, 3.06, 7.76], [7.221, 2.867, 6.145], [4.372, 0.079, 12.093], [10.417, 9.078, 12.199], [1.906, 1.447, 7.693], [6.784, 0.591, 11.438], [4.156, 8.984, 12.296], [5.672, 4.278, 8.848], [3.012, 1.781, 13.591], [5.473, 8.243, 12.817], [3.459, 10.0, 8.807], [1.917, 3.154, 11.84], [0.466, 3.497, 6.835], [2.461, 7.602, 8.787], [1.718, 1.725, 12.607], [6.526, 1.433, 5.744], [2.946, 8.636, 14.969], [8.234, 2.994, 7.497], [7.824, 10.138, 10.669], [9.153, 5.465, 6.767], [4.601, 6.18, 15.87], [9.611, 1.576, 14.125], [6.089, 9.77, 6.978], [5.704, 1.632, 13.755], [5.508, 1.267, 12.189], [8.081, 5.749, 9.086], [0.178, 10.066, 10.931], [9.292, 0.334, 10.579], [5.876, 3.805, 6.358], [1.319, 0.595, 11.522], [9.612, 6.638, 12.226], [6.038, 5.184, 11.088], [2.021, 4.201, 10.581], [10.291, 7.312, 8.08], [7.688, 7.738, 7.556], [4.943, 3.433, 7.669], [8.334, 8.181, 13.838], [8.811, 6.591, 7.888], [9.366, 3.856, 6.615], [3.839, 0.305, 6.314], [3.68, 8.336, 10.915], [5.399, 0.698, 6.71], [3.577, 4.555, 10.464], [9.819, 4.077, 12.137], [7.371, 3.919, 13.075], [2.947, 8.698, 13.352], [0.159, 5.431, 12.297], [8.417, 3.275, 12.037], [5.242, 8.067, 8.768], [7.867, 3.472, 10.498], [0.614, 2.14, 13.746], [3.756, 8.474, 9.339], [8.5, 3.417, 5.226], [6.584, 8.789, 8.145], [5.107, 2.628, 11.395], [1.054, 5.402, 13.685], [1.533, 9.385, 7.165], [3.312, 3.668, 7.458], [7.314, 9.8, 9.194], [9.911, 0.117, 14.764], [0.505, 9.265, 9.558], [5.182, 1.82, 7.9], [9.101, 8.149, 12.429], [8.8, 1.804, 12.708], [4.768, 4.235, 11.557], [1.046, 8.33, 8.344], [8.023, 8.663, 11.334], [8.445, 9.746, 23.24], [4.947, 0.681, 24.767], [5.164, 7.25, 20.413], [1.427, 0.35, 19.279], [1.421, 9.361, 20.986], [4.661, 5.628, 19.336], [8.427, 9.584, 21.179], [4.965, 9.711, 21.112], [10.369, 2.758, 20.714], [10.192, 5.613, 22.959], [1.44, 4.494, 23.244], [3.195, 0.358, 22.956], [3.193, 5.605, 22.949], [2.804, 6.776, 19.626], [10.195, 0.363, 22.948], [5.286, 0.835, 17.126], [10.409, 9.569, 16.452], [6.694, 7.081, 24.341], [1.442, 0.68, 24.768], [8.211, 7.644, 19.591], [4.46, 1.033, 15.205], [1.44, 3.122, 24.718], [6.521, 4.86, 19.327], [9.683, 7.805, 16.338], [4.939, 3.123, 24.722], [2.021, 2.902, 17.356], [3.192, 3.079, 22.762], [6.952, 7.93, 16.564], [6.593, 3.259, 20.522], [8.441, 5.933, 24.774], [0.969, 1.134, 17.349], [1.441, 4.256, 21.111], [0.409, 3.506, 18.835], [1.637, 1.633, 20.927], [10.193, 8.336, 22.761], [6.693, 8.334, 22.757], [6.736, 8.572, 20.588], [10.194, 7.083, 24.346], [4.944, 5.932, 24.763], [3.031, 4.262, 18.872], [10.195, 3.087, 22.76], [8.537, 3.698, 20.955], [3.194, 7.078, 24.337], [3.194, 8.331, 22.753], [10.195, 1.83, 24.342], [6.695, 0.362, 22.95], [6.694, 1.828, 24.346], [3.149, 2.963, 20.615], [6.852, 1.849, 19.153], [8.445, 0.68, 24.768], [1.444, 9.745, 23.239], [3.194, 1.828, 24.346], [10.002, 8.516, 20.392], [4.729, 4.388, 21.078], [8.443, 8.375, 24.714], [3.348, 8.446, 20.609], [4.943, 8.373, 24.711], [8.446, 3.122, 24.716], [4.943, 4.49, 23.243], [6.694, 5.609, 22.952], [8.444, 4.497, 23.246], [4.88, 1.922, 20.741], [8.671, 10.471, 17.113], [0.239, 5.913, 17.675], [1.446, 8.373, 24.712], [4.945, 9.744, 23.24], [6.012, 9.89, 15.092], [4.939, 0.652, 19.185], [1.446, 5.932, 24.77], [0.052, 6.66, 20.436], [6.689, 3.083, 22.765], [4.901, 6.113, 17.439], [6.222, 9.562, 18.899], [0.453, 6.169, 15.7], [2.615, 3.905, 14.258], [4.278, 7.747, 15.422], [3.274, 9.767, 19.122], [3.263, 5.414, 15.462], [8.157, 6.272, 17.716], [3.459, 2.698, 15.927], [1.152, 4.055, 15.981], [6.013, 5.868, 15.052], [9.093, 5.56, 15.204], [8.85, 2.522, 15.22], [1.547, 8.066, 15.566], [0.282, 9.237, 18.588], [7.65, 4.292, 15.006], [1.2, 5.521, 19.379], [8.879, 2.259, 17.715], [7.615, 4.054, 16.988], [6.49, 7.995, 14.484], [9.966, 1.129, 19.702], [3.094, 1.74, 18.834], [3.108, 10.125, 15.532], [6.805, 9.844, 16.967]]}, "structure_after_r2SCAN": {"cell_angstrom": [10.5, 10.5, 30.0], "elements": "O O Si O Si Si Si O O O O Si O O O O O O O Si O Si O Si O Si Si O O Si O Si O O O O O Si O O Si O Si Si O O Si O O O O Si Si O O O Si O Si O O O O O O O O Si O Si Si O Hf O O Hf O Hf O O Hf O Hf O O O O O Hf Hf O O Hf O O O O Hf O O Hf O O O O O O O Hf Hf O O O O Hf O Hf O Hf Hf O O Hf Hf Hf O O Hf O O Hf O Hf O O O O Hf O Hf O O O O O Zr Zr O O O Nd O O O O O O O Zr Zr Nd O Zr O O O Zr", "tags": "01110001101101101001010101101101101111000100010111111011000110001001110122111111122221211221121121211211112212212122222112221121222221112211212111111111111111111111111", "positions_angstrom": [[1.367, 3.552, 9.256], [1.144, 5.614, 10.941], [6.961, 4.716, 9.799], [4.102, 4.578, 12.973], [2.68, 0.043, 7.461], [1.785, 3.06, 7.76], [7.221, 2.867, 6.145], [4.415, 0.157, 12.03], [10.417, 9.19, 12.189], [1.906, 1.447, 7.693], [6.813, 0.742, 11.383], [4.159, 9.075, 12.269], [5.672, 4.278, 8.848], [3.012, 1.86, 13.507], [5.468, 8.323, 12.798], [3.459, 10.0, 8.807], [1.9, 3.293, 11.824], [0.466, 3.497, 6.835], [2.461, 7.602, 8.787], [1.705, 1.844, 12.558], [6.526, 1.433, 5.744], [2.918, 8.798, 14.932], [8.234, 2.994, 7.497], [7.825, 10.242, 10.637], [9.153, 5.465, 6.767], [4.576, 6.344, 15.782], [9.641, 1.763, 14.121], [6.089, 9.77, 6.978], [5.693, 1.767, 13.693], [5.512, 1.377, 12.13], [8.081, 5.749, 9.086], [0.178, 10.141, 10.893], [9.302, 0.414, 10.515], [5.876, 3.805, 6.358], [1.288, 0.717, 11.478], [9.568, 6.766, 12.153], [6.025, 5.255, 11.055], [2.002, 4.304, 10.535], [10.291, 7.312, 8.08], [7.688, 7.738, 7.556], [4.943, 3.433, 7.669], [8.35, 8.334, 13.839], [8.811, 6.591, 7.888], [9.366, 3.856, 6.615], [3.839, 0.305, 6.314], [3.67, 8.378, 10.915], [5.399, 0.698, 6.71], [3.554, 4.664, 10.407], [9.816, 4.206, 12.069], [7.404, 4.04, 13.081], [2.931, 8.873, 13.319], [0.133, 5.574, 12.214], [8.426, 3.384, 12.031], [5.242, 8.067, 8.768], [7.843, 3.509, 10.505], [0.645, 2.332, 13.728], [3.756, 8.474, 9.339], [8.5, 3.417, 5.226], [6.584, 8.789, 8.145], [5.066, 2.718, 11.33], [1.015, 5.586, 13.602], [1.533, 9.385, 7.165], [3.312, 3.668, 7.458], [7.314, 9.8, 9.194], [9.95, 0.3, 14.721], [0.505, 9.265, 9.558], [5.182, 1.82, 7.9], [9.092, 8.278, 12.42], [8.839, 1.926, 12.698], [4.739, 4.323, 11.501], [1.046, 8.33, 8.344], [8.002, 8.794, 11.353], [8.393, 10.188, 23.142], [4.895, 1.123, 24.669], [5.11, 7.654, 20.32], [1.402, 0.718, 19.222], [1.381, 9.769, 20.906], [4.598, 6.017, 19.27], [8.374, 9.977, 21.081], [4.926, 10.121, 21.013], [10.326, 3.126, 20.631], [10.14, 6.055, 22.86], [1.389, 4.936, 23.146], [3.143, 0.8, 22.857], [3.141, 6.047, 22.851], [2.76, 7.166, 19.517], [10.143, 0.805, 22.849], [5.263, 1.128, 17.017], [10.38, 9.786, 16.432], [6.643, 7.523, 24.242], [1.391, 1.122, 24.67], [8.18, 7.974, 19.529], [4.393, 1.207, 15.112], [1.388, 3.564, 24.62], [6.497, 5.293, 19.257], [9.625, 8.057, 16.316], [4.888, 3.565, 24.624], [1.987, 3.229, 17.287], [3.141, 3.521, 22.664], [6.909, 8.164, 16.552], [6.573, 3.663, 20.398], [8.39, 6.375, 24.676], [0.897, 1.497, 17.314], [1.39, 4.649, 21.017], [0.344, 3.832, 18.762], [1.603, 2.022, 20.852], [10.142, 8.778, 22.663], [6.642, 8.776, 22.659], [6.71, 8.938, 20.49], [10.143, 7.525, 24.248], [4.892, 6.374, 24.665], [2.97, 4.626, 18.794], [10.143, 3.529, 22.662], [8.502, 4.086, 20.845], [3.143, 7.52, 24.238], [3.142, 8.773, 22.655], [10.144, 2.272, 24.244], [6.644, 0.804, 22.852], [6.643, 2.27, 24.247], [3.116, 3.346, 20.533], [6.848, 2.235, 19.052], [8.393, 1.122, 24.67], [1.392, 10.187, 23.141], [3.142, 2.27, 24.248], [9.958, 8.886, 20.324], [4.678, 4.795, 20.98], [8.392, 8.817, 24.615], [3.314, 8.833, 20.512], [4.891, 8.815, 24.613], [8.394, 3.564, 24.617], [4.892, 4.932, 23.145], [6.643, 6.051, 22.854], [8.392, 4.939, 23.147], [4.862, 2.331, 20.629], [8.637, 10.722, 17.037], [0.11, 6.181, 17.623], [1.394, 8.815, 24.614], [4.894, 10.186, 23.141], [5.95, 10.052, 15.02], [4.926, 1.031, 19.088], [1.394, 6.374, 24.671], [0.053, 7.048, 20.366], [6.637, 3.525, 22.666], [4.839, 6.319, 17.353], [6.201, 9.934, 18.82], [0.376, 6.386, 15.627], [2.558, 4.064, 14.161], [4.252, 7.908, 15.356], [3.246, 10.135, 19.03], [3.279, 5.541, 15.348], [8.134, 6.539, 17.675], [3.346, 2.872, 15.826], [1.104, 4.362, 15.919], [6.01, 6.042, 15.015], [9.02, 5.82, 15.139], [8.888, 2.719, 15.214], [1.522, 8.211, 15.514], [0.274, 9.573, 18.528], [7.639, 4.483, 15.005], [1.159, 5.887, 19.287], [8.903, 2.46, 17.674], [7.69, 4.31, 16.991], [6.489, 8.158, 14.46], [9.924, 1.465, 19.667], [3.067, 2.103, 18.768], [3.082, 10.275, 15.531], [6.766, 10.1, 16.878]]}, "notes_on_the_results": {"known_limit": "Where our DFT code holds a lanthanide's 4f shell in the core, it uses pslibrary's PAW files with an added f projector. That projector was set by agreement with VASP, so a repeat in VASP isn't wholly independent. "}, "run_times": ["melt and quench of 2 cells with the learned potential PET-MAD, 64 runs (167 atoms): 2,151 to 5,577 s each on 4 vCPUs (AMD EPYC, Intel Xeon).", "r²SCAN relaxation in our DFT code, 128 runs (167 atoms): 138 to 775 s each on 16 vCPUs (AMD EPYC, Intel Xeon).", "HSE06 single point in our DFT code, 4 runs (167 atoms): 468 to 963 s each on 16 vCPUs (AMD EPYC, Intel Xeon)."]}